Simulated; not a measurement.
{"formula": "CaGaN", "space_group": "P4/nmm", "property": "phonon-limited electrical resistivity", "method": {"name": "Harmonic phonons and their coupling to the electrons by linear response in r²SCAN, without spin–orbit coupling, and then the Boltzmann equation, whose result our own script scales to the converged plasma energy", "program": "dft", "known_error": "In our tests it gave 0.35 to 1.6 times the measured resistivities of 37 compounds, and typically 0.85 times."}, "notes": ["The mesh of phonons stands for a supercell 13 Å wide. The electrons' smearing of 0.4 eV, with which the phonons were calculated, can hide a weak charge-density wave. For the sums over the Fermi surface, the phonons and their coupling were interpolated onto a much denser mesh.", "The resistivity that is given without an axis is the inverse of the conductivity's mean over directions, the mean free path is a mean too, and the plasma energy a root mean square.", "In our tests on 20 superconductors, λ in r²SCAN was typically 1.5 times the value inferred from experiment."], "values": {"resistivity_300K_microohm_cm": 14, "resistivity_by_axis_300K_microohm_cm": {"a": 9.9, "c": 88}, "resistivity_rise_300K_percent_per_K": 0.38, "resistivity_77K_microohm_cm": 2.3, "resistivity_of_8nm_wire_along_best_of_three_axes_300K_microohm_cm": 21, "current_weighted_mean_free_path_300K_nm": 18, "drude_lifetime_300K_fs": 20, "electronic_thermal_conductivity_by_wiedemann_franz_300K_W_per_m_K": 52, "plasma_energy_eV": 4.2, "plasma_energy_by_axis_eV": {"a": 5.0, "c": 1.9}, "root_mean_square_fermi_speed_1e6_m_per_s": 0.88, "states_of_both_spins_at_fermi_level_per_eV_per_atom": 0.14, "electron_phonon_coupling_lambda": 0.29, "transport_electron_phonon_coupling": 0.23, "phonon_energy_below_which_half_of_the_transport_coupling_lies_meV": 14, "phonon_energy_below_which_half_of_the_resistivity_at_77K_lies_meV": 12}, "structure": {"origin_choice": 2, "cell": {"a": 3.562, "c": 7.503}, "sites": [["Ca", "2c", 0.25, 0.25, 0.1488], ["Ga", "2c", 0.25, 0.25, 0.5822], ["N", "2c", 0.25, 0.25, 0.8276]], "relaxed_in": "r²SCAN", "starting_structure": "a measured one from the Crystallography Open Database"}, "ground_state": {"method": "r²SCAN", "program": "dft", "energy_above_hull_meV_per_atom": 0, "magnetic_order": "none"}, "notes_on_the_results": {"notes": ["In μΩ cm, the resistivity is 1207 times the transport coupling, λ_tr, over the square of the plasma energy in eV, times 0.92 for how fully 300 K excites the phonons, and times 0.98 for the rest: the current favours the states that scatter least, and the bands change within kT of the Fermi level. The rise with temperature and the value at 77 K are by Ziman's formula, which at 77 K lay 10 to 80% above the full Boltzmann equation in our tests.", "The wire is a square one along a, the best of three directions at right angles, whose walls scatter every electron diffusely. Wires in other directions may differ: in our two tests on cubic metals, they gave up to 7% more in NiAl, and about twice as much in ReO₃.", "The mean free path isn't scaled to the converged plasma energy, and its convergence with the mesh for the Fermi surface wasn't checked. With an eighth of the points on the mesh for the Fermi surface, the resistivity comes out 1% higher, and the wire's differs by 1%. The full mesh's density of states is within 3% of the converged one. The phonons' own mesh wasn't refined. At q = (0, 0, 0.5), q = (0.5, 0, 0.5) and q = (0.5, 0.5, 0.5) in the reciprocal axes of the cell that is given, where a distortion would double the primitive cell, the phonons are merely interpolated, so an instability there could be missed."]}, "run_times": {"this_property": ["r²SCAN single point, 2 runs (6 atoms): 5 s (100 k-points) and 10 s (968 k-points) on 4 vCPUs (AMD EPYC).", "r²SCAN relaxation (6 atoms, 384 k-points, 2 steps): 10 s on 4 vCPUs (AMD EPYC).", "r²SCAN DFPT electron–phonon coupling with its ground state, Boltzmann resistivity and Eliashberg equations (6 atoms, 432 k-points, 16-point q-mesh, 8,192-point fine k- and q-mesh): 18 min on 16 vCPUs (AMD EPYC).", "Together these used 4.8 vCPU-hours."]}}